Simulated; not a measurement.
{"formula": "AgAlGeS4", "space_group": "I-4", "property": "electronic permittivity and Born charges", "method": {"name": "HSE06 perturbation theory, with the ions held, on the structure from r²SCAN", "program": "dft", "known_error": "In our tests of HSE06 on 19 crystals without moments, the electronic permittivity was typically 2% from the measured one, and at worst 35% too low."}, "notes": ["The indices and the reflectance, at normal incidence, hold well below the gap and above the vibrations, and the polarisability is by Clausius and Mossotti's relation.", "Tensors have x along a and y in the plane of a and b, and a Born tensor is that of the atom at its site's listed position, with a row for each direction of the field.", "The structure's stability wasn't tested in HSE06.", "The remaining notes are on the crystal's structure and ground state.", "r²SCAN puts Cu's and Ag's filled d levels too high, so such a compound's gap is typically 0.6 to 1.1 eV too narrow, and can close."], "structure": {"cell": {"a": 5.74, "c": 9.655}, "sites": [["Ag", "2a", 0, 0, 0], ["Al", "2b", 0, 0, 0.5], ["Ge", "2c", 0, 0.5, 0.25], ["S", "8g", 0.2149, 0.2435, 0.3668]], "relaxed_in": "r²SCAN", "starting_structure": "a calculated one from the Alexandria database"}, "values": {"electronic_permittivity": 5.01, "refractive_index": 2.24, "principal_refractive_indices": [2.238, 2.238, 2.238], "birefringence": 0.0, "reflectance_below_the_gap": 0.146, "electronic_polarisability_Å3_per_formula_unit": 21.7, "electronic_permittivity_tensor": [[5.01, 0, 0], [0, 5.01, 0], [0, 0, 5.01]], "born_charges_e": [{"site": "Ag", "mean": 1.02, "tensor": [[1.1, 0.06, 0], [-0.06, 1.1, 0], [0, 0, 0.86]]}, {"site": "Al", "mean": 2.71, "tensor": [[2.73, -0.81, 0], [0.81, 2.73, 0], [0, 0, 2.65]]}, {"site": "Ge", "mean": 2.94, "tensor": [[2.8, 0.19, 0], [-0.19, 2.8, 0], [0, 0, 3.23]]}, {"site": "S", "mean": -1.67, "tensor": [[-1.37, 0.01, -0.07], [-0.27, -1.94, 0.76], [-0.13, 0.73, -1.68]]}]}, "ground_state": {"method": "r²SCAN", "program": "dft", "energy_above_hull_meV_per_atom": 8, "magnetic_order": "none"}, "run_times": {"this_property": ["HSE06 single point (7 atoms, 3×3×3 k-mesh): 13 s on 16 vCPUs (Intel Xeon).", "HSE06 DFPT permittivity and Born charges with their ground state (7 atoms, 3×3×3 k-mesh, further k-points of its own for the field's response): 24 s on 16 vCPUs (AMD EPYC).", "Together these used 9.9 vCPU-minutes."]}}